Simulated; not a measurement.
{"formula": "LiNbO3", "space_group": "R3c", "property": "the electronic and static permittivities, Born charges and optical vibrations at Γ", "method": {"name": "the dielectric response, starting from the crystal as relaxed in BLYP", "program": "our DFT code", "run_in": "BLYP", "as_run": ["Our DFT code calculated the response to a field and the vibrations at Γ by perturbation theory in BLYP, for the relaxed crystal."], "by_quantity": ["birefringence: BLYP, of the electrons alone, at long wavelengths; in size", "refractive index: BLYP, of the electrons alone, at long wavelengths"], "in_general": "Perturbation theory gives the electronic permittivity and, except in most magnets, the Born charges. Where it can't take the ground state's functional, another stands in. Harmonic vibrations give the ions' part. Against measurements, r²SCAN's electronic permittivity was typically 5% off (HSE06's 2%), at worst 31% high or 66% low, and the top frequency 3%. Across 120 crystals, r²SCAN's static permittivity was typically 4% off below 20, and 21% above. Our DFT code gives the electrons' response and force constants. A repeat uses VASP. Our own scripts take slopes where runs give only forces or Berry phases, impose symmetry and sum rules, find the modes, and apply Gonze and Lee's formulas."}, "notes": ["Our DFT code calculated the response to a field and the vibrations at Γ by perturbation theory in BLYP, for the relaxed crystal."], "structure": {"cell": {"a": 5.234, "c": 14.166}, "sites": [["Li", "6a", 0, 0, 0], ["Nb", "6a", 0, 0, 0.2205], ["O", "18b", 0.0471, 0.3405, 0.2834]], "relaxed_in": "BLYP", "starting_structure": "a measured one from the Crystallography Open Database"}, "values": {"electronic_permittivity": 5.14, "static_permittivity": 38.4, "refractive_index": 2.267, "birefringence": 0.066, "lowest_optical_vibration_at_Γ_in_cm⁻¹": 135, "highest_vibration_at_Γ_without_the_longitudinal_shift_in_cm⁻¹": 841, "highest_vibration_at_Γ_with_the_longitudinal_shift_in_cm⁻¹": 841}, "notes_on_the_results": {"notes": ["Electronic permittivity ε∞, with the ions held: 5.24 in the plane of a and b and 4.94 along c, with a mean of 5.14. Well below the gap and above the vibrations, the mean gives a refractive index of 2.267, and the birefringence is 0.066, with the lower index for a field along c.", "Born charges in e, as means over directions: Li +1.17, Nb +6.78, O −2.65 (principal values −5.09, −1.52 and −1.35). For a shift and a field along c they are +1.04, +6.29 and −2.44.", "Static permittivity, with the ions free and the cell held: 44.9 in the plane of a and b and 25.6 along c, with a mean of 38.4. Of the 33.3 that the ions add to the mean, 14.1 comes from the vibration at 135 cm⁻¹ (kinetic energy 75% O and 19% Nb), 5.92 from that at 237 cm⁻¹ (71% O and 25% Li) and 3.74 from that at 250 cm⁻¹ (67% O and 29% Nb). The polar vibrations' mean frequency, weighted by what each adds and taken over inverse squares, is 178 cm⁻¹.", "Optical vibrations at Γ, without the longitudinal shift, run from 135 to 841 cm⁻¹, and number 27. The lowest one's kinetic energy is 75% O and 19% Nb, and the highest one's 98% O. With the field that a long polar wave brings, the polar vibrations reach 817 cm⁻¹ at most, so the highest frequency is still the 841 of one that isn't polar."]}, "run_times": {"this_calculation": ["Our DFT code, BLYP DFPT Γ-point phonons, permittivity and Born charges with their ground state (10 atoms, 108 k-points, 144-point k-mesh for the field's response in a reduced basis): 97 s on 4 vCPUs (AMD EPYC)."]}}